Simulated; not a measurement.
{"formula": "LiVCl3", "space_group": "C2/m", "property": "refractive index and optical absorption", "method": {"name": "r²SCAN+U by independent particles, moved to HSE06's gap, without excitons, local fields, phonons or spin–orbit coupling", "program": "dft", "known_error": "We have no test on magnets, and in our tests on 54 other crystals with direct gaps over 1.2 eV, it missed the refractive index measured below the gap by 3% on average."}, "notes": ["In a magnet one shift for all transitions is crude, and those within an ion's own shell, which colour many such crystals, are missing.", "The onsets share the error of HSE06's gap. In our tests on 44 magnetic insulators of 3d metals, HSE06 missed the measured gap, mostly an edge of absorption, by 0.7 eV on average, and was usually too wide.", "Coordinates of k are in the reciprocal axes of the conventional cell.", "The remaining notes are on the crystal's structure and ground state.", "In our tests on five chlorides and bromides, the gap in r²SCAN with a U was up to 1.5 eV too narrow.", "r²SCAN+U can choose the wrong magnetic order, or give one to a crystal that really has none."], "values": {"refractive_index_at_long_wavelengths": 1.75, "electronic_permittivity": 3.05, "refractive_index_at_589_nm": 1.77, "refractive_index_at_589_nm_by_polarisation": {"nearly perpendicular to the ab plane": 1.75, "along b": 1.77, "at 3° from a": 1.78}, "birefringence_at_long_wavelengths": 0.028, "birefringence_at_589_nm": 0.03, "abbe_number": 44, "onset_of_direct_absorption_at_1_per_μm_eV": 4.54, "onset_above_band_gap_eV": 0.11, "onset_of_direct_absorption_at_10_per_μm_eV": 5.7, "direct_absorption_at_589_nm_per_μm": 0, "efficiency_of_an_ideal_solar_cell_0.5_μm_thick_by_direct_absorption_percent": 0.0}, "structure": {"cell": {"a": 6.422, "b": 11.018, "c": 6.511, "beta": 112.88}, "sites": [["Li", "4i", 0.1458, 0, 0.3456], ["V", "4g", 0, 0.3312, 0], ["Cl", "4i", 0.2579, 0, 0.7552], ["Cl", "8j", 0.2305, 0.3238, 0.7675]], "relaxed_in": "r²SCAN+U (U = 1 eV on V)", "starting_structure": "a calculated one from the Alexandria database"}, "ground_state": {"method": "r²SCAN+U", "program": "dft", "energy_above_hull_meV_per_atom": 23, "magnetic_order": "antiferromagnetic"}, "notes_on_the_results": {"notes": ["Every transition is moved up by 1.08 eV, which makes the least direct gap 4.45 eV, as in HSE06. The band gap in HSE06 is 4.42 eV, and without phonons nothing is absorbed between the two.", "The transition across r²SCAN+U's least direct gap, at the zone-boundary point k = (0.5, 0.5, 0), is forbidden or nearly so: its Kane energy 2|p|²/m is under 0.01 eV. No transition at that point up to 3.0 eV higher has a mean Kane energy of 1 eV.", "Some polarisation reaches 1 per μm at 4.51 eV, and at 4.65 eV all of them do, a spread of 0.13 eV. The first polarisation lies along b and the last along c, 90° apart. In between, the strongest absorption falls back to 1.5 per μm, at 4.64 eV.", "Up to 11 eV, the mean ε₂, smoothed by 0.1 eV, has peaks of 0.97 at 5.8 eV and 4.3 at 8.9 eV."]}, "run_times": {"this_property": ["HSE06 single point with band energies (10 atoms, 3×3×3 k-mesh, bands at 8 k-points, spin-polarised): 30 s on 16 vCPUs (Intel Xeon).", "r²SCAN+U single point with independent-particle optics (10 atoms, 192 k-points, 88 bands, k·p interpolation between the k-points, spin-polarised): 60 s on 16 vCPUs (Intel Xeon).", "r²SCAN+U single point with independent-particle optics (10 atoms, 192 k-points, 1 k-point for the optics, 30 empty bands, spin-polarised): 28 s on 16 vCPUs (AMD EPYC).", "Together these used 31 vCPU-minutes."]}}